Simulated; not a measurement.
{"formula": "Nd3AgSiS7", "space_group": "P6_3", "property": "large polarons", "method": {"name": "r²SCAN, by Fröhlich's model and Feynman's solution of it, from the band masses, the Born charges and the vibrations at Γ", "program": "our DFT code", "known_error": "In our tests on six simple semiconductors and halides, the electrons' coupling lay within 20% of the value that follows from measurements in five (listed by Devreese, arXiv:cond-mat/0004497) and was half of it in CuCl (whose measured phonon we took from memory), and holes, edges of d or f bands and compounds of Pb, Bi or Po weren't tested; none of those tests used our PAW files with 4f in the core."}, "notes": ["With 4f held in the core, the band edges are those of the other electrons, and the real crystal may have a 4f level between them.", "Masses are in electron masses, at the polar phonons' energy from each band edge, and α is the Fröhlich coupling. The model leaves out short-range forces, which can trap a carrier whatever its α.", "Here k is in the reciprocal vectors of the cell that is given.", "The remaining notes are on the crystal's structure and ground state.", "Nd is calculated as trivalent, with its 4f electrons held in the core, so their moment and levels are left out. Its PAW file is pslibrary's, regenerated with an added f projector that was set by agreement with VASP.", "r²SCAN puts Cu's and Ag's filled d levels too high, so such a compound's gap is typically 0.6 to 1.1 eV too narrow, and can close."], "values": {"electron_frohlich_coupling": 1.61, "electron_polaron_binding_meV": 53, "electron_polaron_mass_m_e": 1.2, "hole_frohlich_coupling": 1.82, "hole_polaron_binding_meV": 61, "hole_polaron_mass_m_e": 1.6, "mean_longitudinal_polar_phonon_meV": 33}, "structure": {"cell": {"a": 10.33, "c": 5.756}, "sites": [["Ag", "2a", 0, 0, 0], ["Nd", "6c", 0.1228, 0.3598, 0.4626], ["Si", "2b", "1/3", "2/3", 0.8732], ["S", "2b", "1/3", "2/3", 0.2383], ["S", "6c", 0.09, 0.2673, 0.9762], ["S", "6c", 0.1163, 0.5915, 0.7289]], "relaxed_in": "r²SCAN", "starting_structure": "a calculated one from the Materials Project"}, "ground_state": {"method": "r²SCAN", "program": "our DFT code", "energy_above_hull_meV_per_atom": 0, "magnetic_order_without_4f_moments": "none"}, "notes_on_the_results": {"notes": ["ε∞ is 6.76 and ε₀ is 14.8, and 1/ε∞ − 1/ε₀, as a mean over directions, is 0.0805. The longitudinal polar modes that screen most lie between 22 and 63 meV.", "Electrons, at K: the conductivity mass is 0.88, and α uses ⟨√m⟩² = 0.92. Summed over the polar modes, α is 1.61, and with a mean phonon of 33 meV the length √(ħ/2mω) is 11.3 Å. The polaron is bound by 53.4 meV, and its mass is 1.2.", "Holes, at a point near k = (0, 0, 0.29): the conductivity mass is 1.1, and α uses ⟨√m⟩² = 1.2. Summed over the polar modes, α is 1.82, and with a mean phonon of 33 meV the length √(ħ/2mω) is 10.0 Å. The polaron is bound by 60.8 meV, and its mass is 1.6. With the band's anisotropy, the coupling is taken to add to the polaron's mass as α = 2.06 would in a round band. By direction and band, the masses run from about 0.77 to 3.0 or more, so one mass stands for them only roughly."]}, "run_times": {"this_property": ["Our DFT code, r²SCAN DFPT Γ-point phonons, permittivity and Born charges with their ground state (24 atoms, 45 k-points, 288-point k-mesh for the field's response in a reduced basis): 22 min on 16 vCPUs (AMD EPYC).", "Our DFT code, r²SCAN single point with band energies, 2 runs (24 atoms, 36 k-points): 31 s (bands at 63 k-points) and 43 s (bands at 71 k-points) on 16 vCPUs (AMD EPYC).", "Our DFT code, r²SCAN single point with band energies (24 atoms, 36 k-points, bands at 1 k-point): 28 s on 4 vCPUs (AMD EPYC).", "Together these used 6.4 vCPU-hours."]}}